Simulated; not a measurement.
{"formula": "AuGa", "space_group": "I4/mcm", "property": "optical response and colour of a metal", "method": {"name": "r²SCAN", "program": "dft", "known_error": "In our tests on 21 metals, its reflectance near 633 nm missed the measured one by 4 percentage points in the median, but by 19 to 28 in copper, TiN and AuAl₂, and in an earlier test by 38 in VN."}, "notes": ["The spectrum is that of independent particles, without local fields or spin–orbit coupling. The free electrons' damping isn't calculated, but taken as 0.1 eV. The transitions between bands are smeared by 0.1 eV, and their lifetimes, which would smooth peaks and dips, are left out.", "A reflectance is a flat surface's at normal incidence, and the colour is that of its mirror reflection in daylight. They and ε are means over polarisations. The film is free-standing and has that mean ε, and the sunlight is AM1.5G. The sphere is far smaller than the wavelength, and a value for a range is a mean over photon energy.", "r²SCAN puts the filled d bands of Au too high, so any transitions from them begin too low, in a true metal by some tenths of an eV.", "The lowest plasmon is taken as the first energy at which ε₁ rises through zero with an ε₂ under 2, or under 5 if that zero is sharp. The strongest peak of energy loss can lie far higher. Over 8 eV ε₁ often grazes zero, so the plasmon can be many eV wide, and another zero could have counted. Its energy hasn't been tested against measurement."], "values": {"unscreened_plasma_energy_of_free_electrons_eV": 3.74, "least_unscreened_plasma_energy_over_polarisations_eV": 3.17, "polarisation_of_plasmon_and_onset": "along c", "lowest_plasmon_eV": 11.37, "interband_onset_eV": null, "reflectance_percent": {"450 nm": 62, "550 nm": 59, "633 nm": 52, "650 nm": 51}, "permittivity_at_633_nm": {"ε1": 7.4, "ε2": 24}, "interband_ε2": {"0.5 eV": 48, "0.75 eV": 28, "1 eV": 18, "1.25 eV": 17, "1.5 eV": 22, "2 eV": 25, "3 eV": 12, "5 eV": 4.2}, "colour_CIELAB": {"L*": 81, "a*": -5, "b*": -3, "C*": 6}, "sunlight_absorbed_by_an_opaque_piece_percent": 44, "daylight_through_a_10_nm_film_percent": 15, "width_of_hyperbolic_range_eV": 0.0, "absorption_of_a_small_sphere_in_water_um2_per_um3": {"400 to 700 nm": 14, "700 to 1350 nm": 6.1}, "mean_interband_ε2_from_800_to_2500_nm": 24}, "structure": {"cell": {"a": 8.728, "c": 4.887}, "sites": [["Au", "8h", 0.1831, 0.6831, 0], ["Ga", "8h", 0.3893, 0.8893, 0]], "relaxed_in": "r²SCAN", "starting_structure": "a calculated one from the Alexandria database"}, "ground_state": {"method": "r²SCAN", "program": "dft", "energy_above_hull_meV_per_atom": 67, "magnetic_order": "none"}, "notes_on_the_results": {"notes": ["The free electrons' plasma energy is 3.74 eV (3.2 across c and 4.7 along c). The plasmon is given for light polarised along c, where the crystal conducts best. That polarisation's ε₁ first rises through zero at 1.02 eV, but with an ε₂ of 17 that is too damped to count as a plasmon. The lowest zero that is sharp, or has little loss, is the plasmon at 11.37 eV.", "Up to 8 eV, the mean ε₂ of the transitions between bands has a local peak of 30 at 2.3 eV. For light polarised along c, the ε₂ of the transitions between bands is already over 1 at 0.3 eV, the lowest energy that is looked at, so no onset is given. A clear window, in which it stays under 1 just above the plasmon, is looked for only where the plasmon lies under 5 eV.", "At 633 nm, depending on the polarisation, it reflects 49% across c and 58% along c, a contrast of 9 points.", "Between 0.5 and 5 eV, a small sphere of it in water absorbs with its most prominent peak at 1.12 eV, where its cross-section for each volume is 7.0 μm² per μm³ and ε is −1.3 + 14i for the polarisation that absorbs most. By 5 eV that cross-section has risen further, to 115. The sphere's plasmon needs ε₁ near −3.5 and a small ε₂.", "From 7.41 eV to 7.55 eV, ε₁ is negative for one polarisation and positive for another, and that is the widest of several such stretches. But to count as hyperbolic it has to be larger in size than ε₂ in both, and no such range is 0.05 eV wide. Within that stretch it comes nearest at 7.48 eV, where ε is 0.04 + 2.9i across c and −1.4 + 2.1i along c.", "The remaining notes are on the crystal's structure and ground state.", "The crystal lies 67 meV per atom above another structure of this formula, a measured one (COD 9008926) in space group Pnma."]}, "run_times": {"this_property": ["r²SCAN single point with independent-particle optics (8 atoms, 320 k-points, 80-point k-mesh for the optics, 118 bands, k·p interpolation between the k-points): 36 s on 4 vCPUs (Intel Xeon)."]}}